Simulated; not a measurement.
{"material": "amorphous SiO₂/largely crystalline HfO₂ with an oxide layer of 75% Ga and 25% Sc", "family": "dipole layers between amorphous silica and largely crystalline hafnia", "design": {"dopant": "Sc", "codopant": "Ga", "share": 75}, "added_cations_1e14_per_cm2": {"Ga": 5.44, "Sc": 1.81}, "method": "Learned potentials made this structure. NEP89 quenched the two films, and PET-MAD relaxed them, and then, with every mass set to 25 u, melted the middle of the stack at 5000 K, held it at 3200 K for 4.5 ps, cooled it to 1400 K in 9 ps and then to 100 K, and relaxed it. r²SCAN at 500 eV (PAW, Γ point, dipole correction) then relaxed it for up to 12 steps, towards 0.12 eV/Å. Atoms tagged 0 stayed where the potentials put them, and those tagged 2 moved as one body. The undoped stacks' and crystalline oxides' values were calculated beforehand in the DFT code, with the same PAW files. A threshold shift is the vacuum step of a blank, which is the same stack with a layer of HfO₂, less this stack's.", "check_against_measurements": "This method missed its check: for six elements, differences between mean shifts were 0.32 V off, where 0.25 was allowed and predicting no change gives 0.44. That supports a large change's direction, and not its size. The other quantities are unchecked. No measured shift was compared for Ga. Measured with Sc alone, in other stacks: −0.05 V for a whole film of its oxide, with fixed charge taken out (Adachi et al., ECS Transactions 11(4), 157, 2007).", "limits": "There is no silicon channel, gate metal or fixed charge, and the layer was put at the interface by hand. The potentials have no explicit long-range electrostatics. PET-MAD's energies favour large dipoles more than r²SCAN's do, so it probably exaggerates differences between layers. The slab's free faces can set its gap. The melt's height is fixed by an assumed volume for each oxide, which the added thickness mostly repeats.", "note": "This is one small glass. Its step scatters from glass to glass by 0.6 to 1.2 V, depending on the layer, so only the mean of many is a prediction. A state's shares are as the DFT code divides it among the atoms, and another division would give other shares.", "zero_of_the_shifts": "The blank only adds HfO₂ to HfO₂, which should shift nothing, yet its vacuum step lies 0.26 ± 0.05 V from that of the stack with no layer, for an unknown cause. So the zero of these shifts is unsure by about that much, and those from the blank were mostly more negative than the measured ones.", "threshold_shift_of_all_cells_V": {"mean": 0.043, "standard_error": 0.068, "cells": 127, "mean_from_the_stack_with_no_layer": 0.308}, "r2SCAN": {"vacuum_step_hafnia_less_silica_eV": -1.906, "slab_gap_eV": 4.237, "highest_filled_state_shares": {"O": 0.95, "Si": 0.02, "Hf": 0.01, "Ga": 0.02, "Sc": 0.0}, "lowest_empty_state_shares": {"O": 0.4, "Si": 0.0, "Hf": 0.6, "Ga": 0.0, "Sc": 0.0}, "threshold_shift_V": 0.94, "largest_force_left_eV_per_angstrom": 0.095, "dopants": {"Ga": {"effective_coordination_number": 3.76, "oxygen_bond_angstrom": 1.842, "share_of_its_oxygens_on_Si": 0.67, "share_of_its_oxygens_on_Hf": 0.33}, "Sc": {"effective_coordination_number": 5.34, "oxygen_bond_angstrom": 2.076, "share_of_its_oxygens_on_Si": 0.18, "share_of_its_oxygens_on_Hf": 0.73}}, "Si_O_Si_bridges": 38, "oxygens_on_one_Si": 20, "O_O_bonds": 0}, "HSE06_on_that_structure": {"vacuum_step_hafnia_less_silica_eV": -2.023, "slab_gap_eV": 5.352}, "structure_from_the_learned_potentials": {"cell_angstrom": [10.5, 10.5, 28.0], "elements": "O Si Si Si O O O Si O O O O O O O Si O O Si Si O O Si O O Si O O Si O Si O Si O Si O O O Si O O O O O Si Si O O O Si O O O O Si O O Si O O O O O Si O Si O Si Si Si O O O O Hf O O O Hf Hf O Hf O Hf Hf O O Hf O O O O Hf O O O O Hf Hf O O O Hf O O Hf O O O O Hf O Hf Hf O O Hf Hf Hf O O O O O O O O O Hf O O Hf Hf Hf Hf O O O O Hf O O O O O O O Ga O O Ga O Ga Sc O O Sc O Ga O Ga O O Ga", "tags": "00010101100101010011101101110001011110000001000010010101011110101100010112121211111222221212111212222222112122211212121121221211112122121122211111111111111111111111", "positions_angstrom": [[7.743, 0.365, 5.364], [9.655, 6.299, 7.983], [7.18, 1.645, 6.239], [8.564, 7.088, 10.739], [1.966, 5.513, 5.566], [2.723, 3.973, 9.477], [10.245, 7.582, 7.198], [2.076, 9.082, 10.103], [0.938, 10.247, 10.583], [6.762, 8.245, 5.17], [7.498, 1.3, 7.817], [9.406, 1.356, 10.112], [8.402, 5.485, 7.332], [7.033, 2.476, 10.703], [0.429, 5.288, 7.905], [2.133, 0.577, 18.361], [3.124, 0.401, 6.591], [3.268, 7.054, 7.329], [2.2, 1.892, 15.543], [2.549, 3.265, 10.926], [7.126, 6.415, 10.479], [9.973, 4.476, 5.613], [5.579, 6.453, 10.827], [5.394, 7.768, 11.738], [5.882, 6.712, 7.157], [8.874, 6.17, 13.674], [8.11, 0.676, 12.365], [7.192, 10.423, 9.949], [1.796, 0.036, 7.461], [5.55, 1.588, 6.04], [4.544, 6.226, 7.915], [1.247, 7.792, 10.539], [3.195, 3.532, 8.007], [9.409, 6.516, 9.519], [7.177, 3.724, 14.132], [9.355, 10.453, 15.124], [10.141, 5.341, 14.206], [1.057, 1.199, 8.355], [6.973, 10.341, 8.366], [4.412, 6.795, 5.03], [4.245, 4.676, 7.533], [9.366, 8.758, 5.178], [4.045, 2.17, 8.116], [5.106, 5.084, 11.633], [7.913, 9.271, 5.759], [8.308, 4.665, 5.935], [7.144, 5.593, 5.132], [2.264, 9.379, 8.506], [3.91, 2.463, 11.285], [2.872, 6.86, 5.751], [5.365, 10.351, 8.008], [4.681, 6.525, 9.49], [7.734, 9.245, 7.408], [3.342, 9.207, 11.135], [6.051, 6.814, 5.545], [1.254, 2.3, 10.804], [7.751, 3.126, 5.909], [7.931, 1.124, 10.824], [3.648, 1.989, 14.88], [3.363, 7.164, 13.122], [2.483, 9.583, 17.907], [1.903, 3.441, 6.995], [9.198, 6.583, 12.153], [0.908, 4.65, 6.472], [2.222, 4.38, 12.05], [4.088, 8.485, 12.401], [0.64, 10.018, 6.49], [0.274, 8.526, 5.998], [4.538, 0.976, 7.158], [0.493, 1.204, 9.916], [1.712, 7.989, 5.36], [1.457, 3.398, 15.609], [7.832, 9.016, 17.244], [2.056, 5.822, 21.148], [9.692, 2.244, 18.87], [10.029, 2.327, 20.942], [5.132, 9.919, 17.044], [2.057, 9.322, 21.151], [4.807, 2.515, 18.841], [9.839, 5.602, 18.785], [6.7, 0.448, 15.263], [2.254, 4.179, 17.643], [7.585, 5.149, 13.526], [3.523, 9.321, 22.549], [6.187, 0.578, 21.447], [7.302, 2.329, 21.149], [4.774, 5.827, 20.964], [6.187, 7.576, 21.447], [0.732, 3.834, 19.129], [4.818, 0.575, 22.921], [4.115, 3.351, 17.065], [7.633, 4.078, 22.965], [9.432, 8.951, 18.672], [8.749, 5.219, 16.701], [0.766, 0.697, 19.221], [7.3, 9.328, 21.152], [3.479, 0.886, 19.187], [3.522, 2.321, 22.549], [8.779, 2.326, 22.529], [10.072, 7.576, 22.896], [7.631, 0.579, 22.964], [10.028, 5.825, 20.942], [3.521, 5.821, 22.546], [4.774, 9.327, 20.966], [0.505, 7.515, 19.284], [9.966, 3.946, 15.573], [2.374, 7.571, 22.965], [9.59, 2.555, 16.962], [2.375, 4.071, 22.964], [4.818, 7.573, 22.922], [0.943, 0.571, 21.43], [0.409, 8.763, 13.304], [1.82, 7.556, 17.604], [0.942, 4.071, 21.427], [1.486, 0.622, 14.942], [2.374, 0.571, 22.97], [0.499, 9.434, 15.081], [8.779, 5.825, 22.529], [4.709, 5.974, 18.835], [5.938, 4.177, 19.328], [10.073, 4.073, 22.898], [8.55, 7.11, 18.517], [10.07, 0.576, 22.897], [4.818, 4.075, 22.923], [5.784, 7.721, 19.309], [4.775, 2.328, 20.966], [5.939, 0.416, 19.284], [5.688, 7.781, 15.533], [4.456, 9.323, 18.905], [2.228, 8.004, 15.68], [2.057, 2.32, 21.151], [7.487, 7.17, 16.53], [0.942, 7.572, 21.427], [8.778, 9.326, 22.529], [6.966, 0.352, 17.437], [7.301, 5.827, 21.15], [0.792, 5.673, 17.326], [8.554, 2.835, 14.398], [7.632, 7.576, 22.964], [6.187, 4.077, 21.448], [10.028, 9.326, 20.942], [2.058, 1.745, 17.23], [8.68, 0.449, 18.688], [8.63, 3.98, 19.087], [8.849, 8.661, 10.855], [6.457, 3.885, 15.581], [8.45, 7.288, 14.77], [10.5, 8.666, 11.598], [3.408, 4.192, 19.238], [6.482, 2.279, 17.655], [4.669, 3.436, 15.258], [4.432, 9.492, 13.612], [8.18, 0.846, 14.144], [3.846, 6.891, 15.238], [0.089, 8.772, 17.081], [3.307, 5.944, 17.123], [7.182, 4.152, 17.597], [3.334, 7.557, 18.996], [3.537, 5.339, 12.732], [6.011, 2.961, 13.338], [5.568, 3.067, 11.547], [6.146, 5.888, 17.379], [4.007, 4.999, 14.491], [5.428, 9.607, 15.129]]}, "structure_after_r2SCAN": {"cell_angstrom": [10.5, 10.5, 28.0], "elements": "O Si Si Si O O O Si O O O O O O O Si O O Si Si O O Si O O Si O O Si O Si O Si O Si O O O Si O O O O O Si Si O O O Si O O O O Si O O Si O O O O O Si O Si O Si Si Si O O O O Hf O O O Hf Hf O Hf O Hf Hf O O Hf O O O O Hf O O O O Hf Hf O O O Hf O O Hf O O O O Hf O Hf Hf O O Hf Hf Hf O O O O O O O O O Hf O O Hf Hf Hf Hf O O O O Hf O O O O O O O Ga O O Ga O Ga Sc O O Sc O Ga O Ga O O Ga", "tags": "00010101100101010011101101110001011110000001000010010101011110101100010112121211111222221212111212222222112122211212121121221211112122121122211111111111111111111111", "positions_angstrom": [[7.743, 0.365, 5.364], [9.655, 6.299, 7.983], [7.18, 1.645, 6.239], [8.52, 7.056, 10.712], [1.966, 5.513, 5.566], [2.695, 3.964, 9.468], [10.245, 7.582, 7.198], [2.049, 9.061, 10.084], [0.906, 10.221, 10.566], [6.762, 8.245, 5.17], [7.498, 1.3, 7.817], [9.381, 1.333, 10.094], [8.402, 5.485, 7.332], [7.012, 2.471, 10.674], [0.429, 5.288, 7.905], [2.033, 0.505, 18.275], [3.124, 0.401, 6.591], [3.268, 7.054, 7.329], [2.119, 1.818, 15.446], [2.507, 3.238, 10.902], [7.09, 6.387, 10.442], [9.973, 4.476, 5.613], [5.55, 6.427, 10.812], [5.365, 7.727, 11.745], [5.882, 6.712, 7.157], [8.806, 6.116, 13.629], [8.065, 0.656, 12.336], [7.175, 10.41, 9.945], [1.796, 0.036, 7.461], [5.55, 1.588, 6.04], [4.544, 6.226, 7.915], [1.223, 7.763, 10.497], [3.195, 3.532, 8.007], [9.399, 6.498, 9.516], [7.106, 3.665, 14.072], [9.274, 10.392, 15.096], [10.07, 5.282, 14.157], [1.057, 1.199, 8.355], [6.973, 10.341, 8.366], [4.412, 6.795, 5.03], [4.245, 4.676, 7.533], [9.366, 8.758, 5.178], [4.045, 2.17, 8.116], [5.074, 5.045, 11.587], [7.913, 9.271, 5.759], [8.308, 4.665, 5.935], [7.144, 5.593, 5.132], [2.264, 9.379, 8.506], [3.868, 2.426, 11.239], [2.872, 6.86, 5.751], [5.365, 10.351, 8.008], [4.648, 6.534, 9.487], [7.734, 9.245, 7.408], [3.315, 9.176, 11.109], [6.051, 6.814, 5.545], [1.215, 2.275, 10.799], [7.751, 3.126, 5.909], [7.907, 1.117, 10.801], [3.565, 1.922, 14.783], [3.301, 7.119, 13.063], [2.37, 9.504, 17.833], [1.903, 3.441, 6.995], [9.142, 6.538, 12.122], [0.908, 4.65, 6.472], [2.174, 4.34, 12.03], [4.04, 8.442, 12.369], [0.64, 10.018, 6.49], [0.274, 8.526, 5.998], [4.538, 0.976, 7.158], [0.468, 1.183, 9.902], [1.712, 7.989, 5.36], [1.379, 3.322, 15.533], [7.731, 8.941, 17.189], [1.929, 5.741, 21.06], [9.584, 2.173, 18.781], [9.902, 2.246, 20.853], [5.031, 9.86, 16.971], [1.93, 9.242, 21.063], [4.703, 2.432, 18.752], [9.727, 5.518, 18.691], [6.629, 0.391, 15.21], [2.165, 4.104, 17.551], [7.512, 5.1, 13.486], [3.396, 9.24, 22.46], [6.06, 0.497, 21.358], [7.175, 2.249, 21.061], [4.647, 5.747, 20.876], [6.06, 7.495, 21.358], [0.624, 3.76, 19.039], [4.69, 0.494, 22.833], [4.036, 3.277, 16.978], [7.506, 3.997, 22.877], [9.333, 8.871, 18.588], [8.649, 5.155, 16.648], [0.664, 0.631, 19.129], [7.172, 9.247, 21.063], [3.37, 0.809, 19.114], [3.395, 2.24, 22.46], [8.652, 2.246, 22.441], [9.944, 7.496, 22.808], [7.504, 0.498, 22.876], [9.901, 5.745, 20.853], [3.394, 5.741, 22.458], [4.647, 9.246, 20.877], [0.397, 7.427, 19.198], [9.897, 3.902, 15.52], [2.247, 7.49, 22.876], [9.461, 2.495, 16.88], [2.248, 3.991, 22.876], [4.691, 7.492, 22.833], [0.816, 0.491, 21.341], [0.35, 8.678, 13.252], [1.715, 7.471, 17.521], [0.815, 3.99, 21.338], [1.397, 0.552, 14.854], [2.247, 0.49, 22.881], [0.41, 9.363, 15.016], [8.652, 5.744, 22.44], [4.603, 5.892, 18.745], [5.823, 4.101, 19.243], [9.946, 3.992, 22.809], [8.445, 7.034, 18.457], [9.943, 0.495, 22.809], [4.691, 3.994, 22.834], [5.672, 7.642, 19.221], [4.648, 2.247, 20.877], [5.834, 0.323, 19.202], [5.617, 7.72, 15.47], [4.343, 9.246, 18.821], [2.157, 7.946, 15.614], [1.93, 2.239, 21.062], [7.394, 7.096, 16.475], [0.815, 7.492, 21.338], [8.651, 9.245, 22.441], [6.885, 0.281, 17.37], [7.174, 5.746, 21.061], [0.682, 5.577, 17.219], [8.484, 2.785, 14.334], [7.505, 7.495, 22.875], [6.06, 3.996, 21.359], [9.9, 9.245, 20.853], [1.979, 1.661, 17.134], [8.587, 0.375, 18.617], [8.521, 3.902, 19.016], [8.796, 8.63, 10.83], [6.382, 3.802, 15.518], [8.388, 7.228, 14.732], [10.46, 8.629, 11.538], [3.295, 4.105, 19.151], [6.392, 2.198, 17.6], [4.594, 3.362, 15.165], [4.358, 9.445, 13.584], [8.119, 0.802, 14.108], [3.774, 6.832, 15.175], [-0.015, 8.674, 16.998], [3.208, 5.87, 17.043], [7.075, 4.069, 17.519], [3.222, 7.476, 18.913], [3.499, 5.301, 12.673], [5.925, 2.922, 13.28], [5.521, 3.044, 11.481], [6.045, 5.81, 17.302], [3.959, 4.946, 14.428], [5.348, 9.551, 15.089]]}, "run_times": ["melt and quench of 2 cells with the learned potential PET-MAD, 64 runs (164 atoms): 2,055 to 5,384 s each on 4 vCPUs (AMD EPYC, Intel Xeon).", "r²SCAN relaxation, 128 runs (164 atoms): 103 to 858 s each on 16 vCPUs (AMD EPYC, Intel Xeon).", "HSE06 single point, 4 runs (164 atoms): 388 to 704 s each on 16 vCPUs (AMD EPYC, Intel Xeon)."]}